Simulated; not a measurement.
{"formula": "CdZnTe2", "space_group": "R3m", "property": "point defect", "of": {"defect": "In on Cd's site"}, "method": {"name": "DD-RSH-CAM supercell at one k-point, with the atoms held where r²SCAN+rVV10 left them after a search in PBEsol, and corrected for its size", "program": "VASP 6.6.1, with our DFT code for the band gap and the permittivities, and pydefect 0.10.1 for the correction", "known_error": "Seventeen donors' levels were 0.19 eV from measured ones on average, but the six deeper than 0.1 eV were 0.4 off and the worst 1.7."}, "notes": ["Charges from +1 to −1 were calculated, in a supercell of 48 atoms whose images lie 11.8 Å apart. There, at one mean-value k-point, away from Γ, VASP relaxed twelve defect structures with PBEsol, and then, with r²SCAN+rVV10, the best at each charge that the defect held. A relaxation stops, often at its first step in the second functional, once it is predicted to gain under 4 meV more in the first or 8 meV in the second, and that gain is counted. One that runs out of steps may have up to 50 meV left. The size correction (after Kumagai and Oba) uses a static permittivity of 10.5 to 10.7 by axis.", "Only the nearest neighbours are listed, so longer bonds may be left out.", "The remaining notes are on the crystal's structure and ground state.", "The gap in r²SCAN+rVV10 is typically 20 to 30% too narrow, by our tests.", "With spin–orbit coupling a gap in r²SCAN+rVV10 is usually too narrow, so it needn't be nearer the real one than the gap without."], "structure": {"cell": {"a": 4.446, "c": 21.933}, "sites": [["Cd", "3a", 0, 0, 0], ["Zn", "3a", 0, 0, 0.4977], ["Te", "3a", 0, 0, 0.128], ["Te", "3a", 0, 0, 0.6176]], "relaxed_in": "r²SCAN+rVV10", "starting_structure": "a calculated one from the Alexandria database"}, "values": {"host_band_gap_eV": 2.11, "stable_charges": [1, -1], "transition_levels": [{"charges": "+1/-1", "above_valence_band_eV": 1.98, "below_conduction_band_eV": 0.13}]}, "ground_state": {"method": "r²SCAN+rVV10", "program": "our DFT code", "energy_above_hull_meV_per_atom": 21, "magnetic_order": "none"}, "notes_on_the_results": {"notes": ["VASP then ran DD-RSH-CAM on three of the defect's structures and on the perfect cell, with the atoms held. Those are the states that were stable in r²SCAN or might become so, and the hybrid hasn't tested any other charge. The valence-band top is the perfect cell's highest level, moved by r²SCAN's step from its k-point to the true top, and the gap of 2.1 eV is DD-RSH-CAM's by our DFT code. These values leave out spin–orbit coupling, which narrows the ground state's gap by 0.27 eV. DD-RSH-CAM's share of exact exchange falls from 100% at short range to 13% at long range, which is the inverse of the crystal's electronic permittivity, and is half way between at 0.4 Å.", "As the Fermi level rises through the gap, the defect's charge goes from +1 to −1. (+1/−1) lies 1.98 eV above the valence-band top and 0.13 eV below the conduction-band bottom. It takes more than one electron at once (negative U), and there the charge 0 lies 0.12 eV higher by a hydrogen-like estimate.", "Counting from the valence-band top, the study from r²SCAN+rVV10's energies, in HSE06's gap of 1.7 eV, has (+1/−1) at 1.66 eV. That puts (+1/−1) 0.03 eV below HSE06's conduction-band bottom.", "At a charge of +1, it has 4 Te at 2.76 to 2.81 Å, where Cd had 4 Te at 2.79 Å. At a charge of −1, it has 3 Te at 2.96 to 3.01 Å, 1 Zn at 3.04 Å and 2 Cd at 3.18 to 3.21 Å, where Cd had 4 Te at 2.79 Å (of which 1 Te is now 4.13 Å away), and lies 1.9 Å off the site.", "The remaining notes are on the crystal's structure and ground state.", "Another structure of this formula, one from the Materials Project in space group I-42d, lies 18 meV per atom below the crystal."]}, "run_times": {"this_property": ["Our DFT code, r²SCAN DFPT permittivity and Born charges with their ground state (4 atoms, 196 k-points, 784-point k-mesh for the density and further k-points of its own for the field's response): 57 s on 4 vCPUs (AMD EPYC).", "Our DFT code, RPA@r²SCAN dielectric matrix at one q-point with its ground state (4 atoms, 4 k-points, 1,124 empty bands, 150 eV screening cutoff): 8 s on 16 vCPUs (AMD EPYC).", "Our DFT code, DD-RSH-CAM single point (4 atoms, 108 k-points): 24 s on 16 vCPUs (AMD EPYC).", "Our DFT code, r²SCAN single point, 2 runs (4 atoms): 6 s (108 k-points) and 7 s (338 k-points) on 4 vCPUs (AMD EPYC).", "Our DFT code, r²SCAN single point with band energies, 3 runs (4 atoms): from 4 s (108 k-points, bands at 3 k-points) to 15 s (196 k-points, bands at 4 k-points) on 4 vCPUs (AMD EPYC), summing to 27 s.", "Our DFT code, HSE06 single point (4 atoms, 108 k-points): 17 s on 16 vCPUs (AMD EPYC).", "Our DFT code, r²SCAN DFPT Γ-point phonons, permittivity and Born charges with their ground state (4 atoms, 196 k-points, 784-point k-mesh for the density and further k-points of its own for the field's response): 33 s on 16 vCPUs (AMD EPYC).", "pydefect, finite-size charge corrections, 18 runs: 2 to 4 s each on 4 vCPUs, summing to 55 s.", "Its runs, timed or not, include those on the perfect crystal, and the semilocal search for the defect's structures."]}}